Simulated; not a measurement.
{"formula": "ScZrSi", "space_group": "P4/nmm", "property": "orbital make-up of the electronic states", "method": {"name": "r²SCAN, with Löwdin's projections of the states", "program": "our DFT code", "known_error": "In our tests on 61 crystals, our DFT code and VASP agreed within 0.05 eV on a centre and 1 point on a share nine times in ten, but another choice of orbitals often changes a share by 10 to 60% of itself, and typically moves a centre by 0.1 eV, or by 0.3 for an early metal's d and 0.7 for a metal's p."}, "notes": ["Our DFT code projects the states on free atoms' orbitals, made orthogonal by Löwdin's method, and our own script averages over energy, so counts and shares are approximate.", "A shell's centre is the mean energy of the middle 80% of its filled states, over all its element's atoms, and its marks are the means around their 10% and 90% points. Its count includes its share of the bonds, so a formally empty shell has one too.", "Energies are from the Fermi level, and states are counted down to −17 eV. A shell may have gaps between its marks, so its centre is a mean and needn't be a level. Weight in a distant band can pull a mark far out, and the centre too.", "Densities of states are of both spins, and are converged to about 5%, except beside narrow peaks and in dips. Those at the Fermi level are averaged over about 0.1 eV, so beside a steep edge they take in its tail.", "The rest of the states lies in shells that aren't named, such as most elements' outer s, or in no orbital, as between the atoms. Most metals' empty p shells aren't projected on, so their neighbours' counts and shares take in part of that weight.", "The d shell of Sc is wide enough to take in part of the neighbours' states, so its weight in the filled states and at the Fermi level can be too high."], "structure": {"origin_choice": 2, "cell": {"a": 4.06, "c": 7.462}, "sites": [["Sc", "2c", 0.25, 0.25, 0.3502], ["Zr", "2a", 0.75, 0.25, 0], ["Si", "2c", 0.25, 0.25, 0.7269]], "relaxed_in": "r²SCAN", "starting_structure": "a calculated one from the Alexandria database"}, "values": {"filled_shells": {"Sc 3d": {"electrons_per_atom": 1.7, "centre_eV": -1.65, "lower_mark_eV": -4.9, "upper_mark_eV": -0.4}, "Zr 4d": {"electrons_per_atom": 3.2, "centre_eV": -1.64, "lower_mark_eV": -4.6, "upper_mark_eV": -0.3}, "Si 3p": {"electrons_per_atom": 3.3, "centre_eV": -2.38, "lower_mark_eV": -3.8, "upper_mark_eV": -0.9}}, "states_at_the_fermi_level_per_eV_per_atom": 0.64, "mean_states_per_eV_per_atom_in_ranges_from_the_fermi_level": {"−1.5 to 0 eV": 0.78, "−0.3 to 0 eV": 0.62, "0 to 0.3 eV": 0.68, "0 to 1.5 eV": 0.73}, "shares_at_the_fermi_level_percent": {"Zr 4d": 45, "Sc 3d": 37, "Si 3p": 9, "the rest": 9}, "states_at_the_fermi_level_per_eV_per_atom_of_its_element": {"Sc 3d": 0.71, "Zr 4d": 0.86, "Si 3p": 0.18}}, "ground_state": {"method": "r²SCAN", "program": "our DFT code", "energy_above_hull_meV_per_atom": 109, "magnetic_order": "none"}, "notes_on_the_results": {"notes": ["Within 1.5 eV of the Fermi level the density of states, per eV and atom and averaged over about 0.1 eV, is highest (1.55) at −0.80 eV. It stays above half of that from −1.18 to −0.63 eV. Within 1.5 eV of the Fermi level it is lowest (0.35) at −1.35 eV."]}, "run_times": {"this_property": ["Our DFT code, r²SCAN single point with density of states (6 atoms, 405 k-points, 2,304-point k-mesh for the density of states): 67 s on 4 vCPUs (Intel Xeon)."]}}